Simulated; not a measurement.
{"fragment": "Ni(EtCp)2", "formula": "NiC14H18", "covered_by": "Si*, 4 in the cell, or 2.6 a nm²", "abbreviations": {"EtCp": "ethylcyclopentadienyl, C7H9"}, "face": "NiSi(111)", "about": "Part of a network of reactions for the thermal atomic layer deposition of NiSi on itself. The slab was cut from the crystal at rev-vdW-DF2's lattice (a = 5.156, b = 3.364, c = 5.600 Å), and is 8.2 Å thick, with its lowest 57% of atoms held and Ni and Si outermost. In rev-vdW-DF2 it had the lowest surface energy, by only 1 to 3%, of 39 endings of 9 low-index faces that aren't polar, each in its smallest cell, at chemical potentials midway between those of the film's equilibria with its two neighbouring solids. In rev-vdW-DF2's tests of this slab with Cl, CO and an adatom, a finer k-mesh than the energies' moved an energy of adsorption by up to 0.01 eV (0.8%), a wider cell (where the site was the same) by 0.009 eV (0.7%), and more held layers by 0.03 eV (2.3%), where the percentages are of those energies' mean size.", "method": "Plane-wave PAW DFT in our DFT code. rev-vdW-DF2 made the structures and vibrations, from starts that learned potentials proposed, and r²SCAN+rVV10, optB88-vdW and RPBE are single points on those structures. optB88-vdW is close kin to rev-vdW-DF2, so their agreement shows little. RPBE has no dispersion, so it binds large fragments too weakly, to the slab and to each other. A star marks what is adsorbed. Energies are electronic, with no zero-point energy unless they say so. PET-MAD ran with D3 dispersion. The slab is Ni56Si64, with its lowest 68 atoms held, in a cell of 1.54 nm² by 27.5 Å, with a dipole correction. Its k-mesh is 2×2 shifted for structures and 3×3 shifted for energies, which are extrapolated from a Gaussian smearing of 0.2 eV. Each energy had a search for lower electronic states. rev-vdW-DF2's also tested for a magnet, and the other methods have spin only where it found one. In a bond or a structure the slab's atoms are marked (s) and the layer's (l), and z is from the slab's highest atom under the layer alone. Atoms count as bonded within 1.22 times the sum of their covalent radii plus 0.1 Å, and hollows of different stacking aren't told apart. Wavenumbers are with the slab held still, so by the reduced mass the stretch of a bond to one of its atoms is too low, by up to about half where that atom is much the lighter. The layer is held still too, so the stretch of a heavy atom's bond to one of its light atoms can be several times too low. The layer serves as the surface. Its atoms stay near their places in the lowest arrangement found in which all touch the slab, and none of the slab's moves by over about 1.8 Å. Each energy is taken against that layer alone. Whatever the equation names is added to the whole layer. Whether such a layer would form, or last at a process's temperature, isn't tested here.", "the_layer_alone_in_rev-vdW-DF2": {"copies_by_their_bonds": {"Si to 2 Ni and 3 Si": 4}}, "known_errors": ["Against 9 binding energies of H, O and small molecules on Ru, Rh and Ir, derived from measurements, the mean absolute error was 0.33 eV (29% of the mean size) in rev-vdW-DF2, 0.49 (43%) in r²SCAN+rVV10, 0.33 (29%) in optB88-vdW and 0.29 (25%) in RPBE. In rev-vdW-DF2, all of them were too strong. RPBE's error is mostly that of NH₃ and two alkanes, which it binds too weakly or not at all. In rev-vdW-DF2, 7 differences between them of over 0.2 eV (0.61 on average) were 25% off, and 100% had the right sign. So rev-vdW-DF2 missed our pass mark (0.2 eV and 25%, with differences under 50% off and 85% right in sign). Trends between faces are barely tested. No measured case had a halogen, a precursor or a large ligand, or was on Mo or a compound.", "In all 26 whole reactions that were checked against tabulated enthalpies (of metal halides, carbonyls and RuO₄), all four methods put the way from the gaseous precursor to the film too far uphill, by a mean 1.6 to 1.9 eV a molecule (47% to 57% of the mean size). Their spread doesn't show this error, and how it's shared among the steps is unknown.", "That check is of clean faces. Among spectators only two values were checked, water's binding among O on Ru and CO's barrier to burning among O on Rh (with 0.44 of a layer, against the measured 0.5), and the mean absolute error was 0.18 eV (20% of the mean size) in rev-vdW-DF2, 0.33 (37%) in r²SCAN+rVV10, 0.18 (21%) in optB88-vdW and 0.27 (30%) in RPBE. These are too few for a pass.", "A lower arrangement may exist. A fragment that is no step's reactant has seldom had such a start.", "Of 161 random states and tops on covered faces, a search twice as long from another seed found one lower by over 0.1 eV for 29 (18%), by 1.12 eV at most, and only a higher one for 25. It found one for 1 of the 2 that had none.", "In 14 random cases with no spin in the narrower cells, VASP's r²SCAN+rVV10 gave the saddles' heights over their two ends within 0.008 eV of this program's on average (1.0% of their mean size), and 0.04 eV at worst."], "search": "The learned potential PET-MAD relaxed 112 starts, and then 96 changes to the lowest. The starts brought the free molecule down onto the layer, so a lower form may lie behind a barrier. Another learned potential relaxed the lowest again, with more starts. DFT relaxed 4 of the proposed structures.", "reaction": "Ni(EtCp)2(g) → Ni(EtCp)2*", "its_energy_eV": {"covered": {"rev-vdW-DF2": -1.88, "r²SCAN+rVV10": -1.76, "optB88-vdW": -1.92, "RPBE": -0.34, "range": "1.58 eV, 107% of their mean size (0.16 eV without RPBE)", "signs": "agree"}, "clean": {"rev-vdW-DF2": -2.15, "r²SCAN+rVV10": -2.03, "optB88-vdW": -2.21, "RPBE": -0.59}}, "rise_from_the_clean_face_eV": {"rev-vdW-DF2": 0.27, "r²SCAN+rVV10": 0.26, "optB88-vdW": 0.29, "RPBE": 0.25, "range": "0.04 eV, 15% of their mean size (0.03 eV without RPBE)", "signs": "agree"}, "in_rev-vdW-DF2": {"bonded": "C to 1 Si (×2)", "bonded_on_the_clean_face": "C to 1 Si (×2)", "bonds_to_the_slab_Å": {"C28–Si(s)": [1.97], "C30–Si(l)": [1.93]}, "own_bonds_Å": {"C2–C6": 1.53, "Ni1–C9": 2.11, "C6–C9": 1.5, "Ni1–C10": 2.09, "C9–C10": 1.42, "Ni1–C12": 2.11, "C10–C12": 1.45, "Ni1–C14": 2.14, "C12–C14": 1.42, "Ni1–C16": 2.08, "C9–C16": 1.44, "C14–C16": 1.43, "C18–C22": 1.52, "Ni1–C25": 1.93, "C22–C25": 1.5, "Ni1–C26": 2.01, "C25–C26": 1.44, "C26–C28": 1.51, "C28–C30": 1.56, "Ni1–C32": 2.0, "C25–C32": 1.44, "C30–C32": 1.5}, "bader_charge_e": -1.0, "bader_charges_e": {"Ni1": 0.57, "C2": 0.03, "C6": 0.07, "C9": -0.09, "C10": -0.12, "C12": -0.12, "C14": -0.1, "C16": -0.13, "C18": 0.03, "C22": 0.06, "C25": -0.09, "C26": -0.12, "C28": -0.55, "C30": -0.58, "C32": -0.12}, "work_function_eV": {"the_layer_alone": 4.86, "with_it": 4.29}, "structure_Å": "Ni1 0.00 0.00 4.44; C2 -3.74 -1.16 4.35; H3 -3.17 -1.29 3.41; H4 -3.72 -2.13 4.88; H5 -4.78 -0.94 4.08; C6 -3.16 -0.04 5.21; H7 -3.77 0.06 6.13; H8 -3.25 0.92 4.69; C9 -1.72 -0.23 5.63; C10 -0.96 -1.43 5.62; H11 -1.29 -2.40 5.25; C12 0.35 -1.15 6.17; H13 1.15 -1.87 6.29; C14 0.39 0.22 6.53; H15 1.23 0.75 6.97; C16 -0.86 0.80 6.16; H17 -1.14 1.84 6.28; C18 3.52 0.05 3.74; H19 3.18 -0.42 4.67; H20 4.50 0.50 3.91; H21 3.64 -0.75 2.98; C22 2.52 1.10 3.26; H23 2.90 1.54 2.31; H24 2.45 1.93 3.97; C25 1.14 0.58 2.99; C26 0.71 -0.77 2.72; H27 1.38 -1.63 2.73; C28 -0.58 -0.79 1.95; H29 -1.29 -1.55 2.30; C30 -1.12 0.67 2.11; H31 -2.13 0.70 2.56; C32 -0.08 1.34 2.95; H33 -0.11 2.41 3.17; Si(s) -0.37 -1.11 0.02; Si(l) -1.44 1.30 0.31"}, "run_times": ["a search for a fragment's layers with the learned potential PET-MAD (148 atoms): 4,664 s on 16 vCPUs (AMD EPYC).", "anneals by molecular dynamics, and relaxations with a learned potential, and not DFT (124 atoms): 151 s on one shared H100.", "relaxations with a learned potential, and not DFT, 2 runs (124 to 157 atoms): 2 to 34 s each on one shared H100.", "rev-vdW-DF2 relaxation of a slab in our DFT code, 6 runs (124 to 157 atoms): 128 to 1,866 s each on 16 vCPUs (AMD EPYC, Intel Xeon).", "rev-vdW-DF2 single point on a slab in our DFT code, with a search for lower electronic states, 4 runs (124 to 157 atoms): 51 to 2,296 s each on 16 vCPUs (AMD EPYC, Intel Xeon).", "a search for a fragment's poses with the learned potential PET-MAD (157 atoms): 2,011 s on 16 vCPUs (AMD EPYC).", "r²SCAN+rVV10 single point on a slab in our DFT code, with a search for lower electronic states, 2 runs (124 to 157 atoms): 375 to 623 s each on 16 vCPUs (AMD EPYC, Intel Xeon).", "optB88-vdW single point on a slab in our DFT code, with a search for lower electronic states, 2 runs (124 to 157 atoms): 151 to 191 s each on 16 vCPUs (AMD EPYC, Intel Xeon).", "RPBE single point on a slab in our DFT code, with a search for lower electronic states, 2 runs (124 to 157 atoms): 85 to 109 s each on 16 vCPUs (AMD EPYC).", "rev-vdW-DF2 force constants of an adsorbate by finite differences in our DFT code, 6 runs (157 atoms): 858 to 3,522 s each on 16 vCPUs (AMD EPYC, Intel Xeon)."]}